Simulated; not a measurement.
{"formula": "Be4Si2O7(OH)2", "space_group": "Cmc2_1", "property": "the elastic constants, and the bulk, shear and Young's moduli", "method": {"name": "small strains, starting from the crystal as relaxed in MS2", "program": "VASP 6.6.1", "run_in": "MS2", "as_run": ["VASP strained the relaxed crystal, in MS2."], "by_quantity": ["bulk modulus: MS2, Hill's mean"], "in_general": "The cell is strained slightly along each independent direction, its atoms are relaxed, and the elastic constants are read from the stresses, in the ground state's own method and magnetic order. The moduli are Hill's means for a dense polycrystal at 0 K. They say how a perfect crystal gives at first, and nothing of when it yields or breaks. Our DFT code, VASP or ABINIT gives the forces and stresses, and our own scripts fit the constants to them. Outside our DFT code they also relax the atoms, and they correct VASP's stress for its cutoff."}, "notes": ["VASP strained the relaxed crystal, in MS2."], "values": {"bulk_modulus_in_GPa": 74, "shear_modulus_in_GPa": 78, "Young's_modulus_in_GPa": 173}, "structure": {"cell": {"a": 8.691, "b": 15.21, "c": 4.558}, "sites": [["Be", "8b", 0.1723, 0.053, 0], ["Be", "8b", 0.1736, 0.2795, 0.4947], ["H", "4a", 0, 0.1331, 0.791], ["H", "4a", 0, 0.2001, 0.278], ["Si", "8b", 0.1749, 0.3859, 0.9965], ["O", "4a", 0, 0.0893, 0.9446], ["O", "4a", 0, 0.2436, 0.433], ["O", "4a", 0, 0.4166, 0.933], ["O", "8b", 0.2063, 0.2904, 0.8446], ["O", "8b", 0.2082, 0.0428, 0.3497], ["O", "8b", 0.2098, 0.3757, 0.3456]], "relaxed_in": "MS2", "starting_structure": "a measured one from the Crystallography Open Database"}, "notes_on_the_results": {"notes": ["Elastic constants in GPa (atoms relaxed under strains of about 1%, x along a and y in the plane of a and b): C₁₁ = 224, C₁₂ = 8.0, C₁₃ = 24.6, C₂₂ = 141, C₂₃ = 12.8, C₃₃ = 235, C₄₄ = 94.9, C₅₅ = 58.0, C₆₆ = 64.2.", "A polycrystal, by Hill's mean: bulk modulus 74.2 GPa, shear modulus 78.0 GPa, Young's modulus 173 GPa, Poisson's ratio 0.11."]}, "run_times": {"this_calculation": ["The learned potential PET-OMat, finite-difference Hessian to precondition DFT's relaxation, 7 runs (34 atoms): 14 to 24 s each on 4 vCPUs (AMD EPYC), summing to 2.6 min.", "VASP, MS2 relaxation in a fixed cell for the elastic constants, 7 runs (34 atoms, 64 k-points): from 6.7 min (2 steps) to 24 min (7 steps) on 16 vCPUs, summing to 98 min.", "Together these used 26 vCPU-hours."]}}